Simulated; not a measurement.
{"property": "capture of carriers at a defect's level", "host": "α-quartz SiO₂", "formula": "SiO2", "space_group": "P3_221", "defect": "B on a site of Si next to Ge on a site of Si", "symbol": "B_Si–Ge_Si", "level": "(-2/-3)", "method": "Every value is calculated by DFT, and not measured, in our plane-wave PAW DFT code. Each is under its method's name: the screened hybrid HSE06; DD-r²SCAN, which is r²SCAN with a share of 1/ε∞ = 0.417 of unscreened exact exchange; the middle-range hybrid HISS; or plain r²SCAN, whose gap is too narrow. The cell has 144 sites, on r²SCAN's lattice, with one mean-value k-point and smooth cutoffs centred on 510 eV (HSE06 and HISS) and 540 eV (DD-r²SCAN and r²SCAN). Each charge's start came from a search of many sites, shapes and spins in r²SCAN and HSE06, on an earlier build. HSE06 relaxed those starts. To find two states that a downhill path joins, one charge's structure is then given the other charge and relaxed. Each method relaxed both states at those spins, and followed each along the line through the minima, with closed shells kept unpolarised. Lower electronic states were searched for at both minima's structures, and not at the other points. The points take a looser SCF tolerance than the default, which moved a test's energy by under 0.2 meV. Where the carrier leaves its orbital on the defect, the difference of the two curves is extended as a straight line. Levels have Kumagai and Oba's correction (Phys. Rev. B 89, 195205), and count from that method's own band edges. The ions beyond the cell are added, as a second vibration that a point charge displaces, to the relaxation energies, Huang–Rhys factors, light, barriers and cross-sections. Cross-sections follow Alkauskas, Yan and Van de Walle (Phys. Rev. B 90, 075202), on each method's anharmonic curves. All take HSE06's electron–phonon coupling with the bands within 26 meV of the edge, uncorrected for the cell's charge, and a point charge's Sommerfeld factor at HSE06's harmonic mean mass. That analysis is by our own code. There is no spin–orbit coupling, dispersion term, vibrational entropy or narrowing of the gap by vibrations.", "lab_check": {"result": "This kind missed most of the marks that were set before it was compared with measurements. Only its levels passed. The figures are HSE06's, mostly for Si, Ge and GaN, and no gate oxide or silicon nitride was checked.", "levels": "Passed in HSE06 and DD-r²SCAN, and missed in the other two. 55 of 57 were found, and missed by 0.13 eV on average (10% of the gap), and by up to 0.67. DD-r²SCAN's missed by 0.13, HISS's by 0.18 and r²SCAN's by 0.28. Differences within a host missed by 0.14 eV, which is 90% of their mean size, though those over 0.2 eV had the right sign in 93% of pairs. The only three in oxides (Ga₂O₃ and ZnO) were all about 0.4 eV too shallow (34 to 71% of their depth). HSE06's gaps of GaN and AlN are 8% too narrow, and the other hybrids' 5 to 16% too wide. Oxides' gaps may be further off.", "relaxation_energies": "Missed. 20 were too large by 0.17 eV on average (53% of the measured mean), as an offset and not a factor, and the other hybrids' were larger still. In GaN about 0.07 eV of that comes from how the measured ones are defined. Changes within a host were good to 28%, and those over 0.1 eV had the right sign in 96% of pairs. Ten phonon energies were 37% too low, largely as they leave out the ions beyond the cell.", "light": "Missed. All 16 energies were too low, by 0.45 eV on average (17%; DD-r²SCAN's missed by 12% and HISS's by 11%) and by up to 1.3 in ZnO, though changes over 0.2 eV within a host all had the right sign. Ten widths in GaN were within 11% on average, but their order was unreliable.", "cross_sections": "Missed badly. 30 of 44 got a value. The 16 that release under three times their relaxation energy were off by a median factor of 10, and by up to 10⁵. The other 14 were off by a median factor of about 6,000, and by up to 10¹⁰ or more, nearly all too low, as were all 7 at attractive centres.", "barriers": "Missed. The cross-sections' own had a value for only 11, which missed by 0.02 eV on average, or as much as their size. Of the 16 classical barriers on the curves, 8 were under 0.1 eV, and the rest were 0.12 to 2.3 eV. So a high barrier or a small cross-section here doesn't show that the real capture is slow."}, "known_error": "A random sample, of 69 levels of 25 defects, was repeated in HSE06 in a cell about twice as large, at one k-point. In gaps over 2 eV the levels moved by 0.3% of the gap on average, the relaxation energies by 1.5% of their mean and the barriers by 5% of theirs. In narrower gaps those were 1.3%, 7% and 27%, the last mostly in a few cases. Cross-sections typically moved under twofold, but at worst by over 10⁵ (in Ge). By the later, fuller set of those repeats, about one in nine distances between the minima, and one in seven Huang–Rhys factors, moved by 10% or more. Searching 26 crossings in all coordinates changed their barriers by about 20% of their mean, and lowered 5 by over 0.1 eV. In a small cell, VASP's HSE06 repeated 172 sums of the two relaxation energies to 0.3% of their mean in the wider gaps, and to 0.5% in the narrower. In one more it ended in another electronic state, and was 55% higher. A barrier that rests on an extended curve is rough. Searching 61 defects again, with three times the random moves, found a lower state at 7 of their 183 stable charges (4%).", "definitions": "Q is the mass-weighted distance along the straight line from the higher charge's minimum (x = 0) to the lower's (x = 1). A charge's relaxation energy is its energy at the other's structure above its own minimum. Its phonon energy is from the cell's curvature along Q about that minimum, and its Huang–Rhys factor counts the phonons in its relaxation. A barrier on the curves is the least classical energy at which the two states meet, with the carrier at its band's edge. Tunnelling or a crossing off the line can make a real activation energy far lower, and a repulsive centre's field adds to it. Marcus's is (released − λ)²/4λ, for the mean relaxation energy λ, where the two are within twofold. A capture is inverted if it releases more than the final charge's relaxation energy. Light's energies are vertical ones, between the level and that band's edge. They're given where they lie in the gap and both charges keep the carrier on the defect, and don't show that it glows. A width is at half height, for a Gaussian. It takes one vibration along the line for all those in the cell, and so is narrower than they would give wherever soft and stiff ones both take part. A cross-section is for direct capture by many phonons alone, into one final structure, and is the coefficient over √(3kT/m), with the density-of-states mass. It leaves out capture through excited or hydrogen-like states, other vibrations, Auger capture and light, so a real one can be far larger. The carrier is taken to be in its band, though many oxides trap holes by themselves. A host's atom between the sites, with an empty site beside it, has sometimes just swung aside by about 1 Å, with its bonds whole. A small v is a vacancy.", "notes_with_values_in_HSE06_unless_they_name_another_method": ["Some of these results are doubtful; see the notes after them."], "band_gap_eV": {"HSE06": 7.82, "DD-r²SCAN": 10.58, "HISS": 8.97, "r²SCAN": 6.61}, "level_above_valence_band_eV": {"HSE06": 5.23, "DD-r²SCAN": 7.15, "HISS": 6.04, "r²SCAN": 4.33}, "distance_between_the_minima_u½Å": {"HSE06": 2.74, "DD-r²SCAN": 2.72, "HISS": 2.74, "r²SCAN": 2.68}, "longest_move_of_an_atom_Å": {"HSE06": 0.28, "DD-r²SCAN": 0.27, "HISS": 0.27, "r²SCAN": 0.27}, "part_of_each_relaxation_energy_from_ions_beyond_the_cell_eV": 0.33, "states": [{"charge": -2, "net_spin_μB": 1, "structure_in_HSE06": "One O lies between the sites, with 1 B at 1.50 Å, 2 Si at 1.88 Å and 3 O at 2.24 to 2.42 Å. One B lies between the sites, with 4 O at 1.46 to 1.50 Å. One Ge lies on a 4-fold site of Si, with 3 O at 1.75 to 1.77 Å. A 2-fold site of O is empty, 4.46 Å from the O, 2.99 Å from the B and 1.42 Å from the Ge. A 4-fold site of Si is empty, 2.89 Å from the O, 1.39 Å from the B and 2.85 Å from the Ge. The two empty sites are 1.61 Å apart.", "relaxation_energy_eV": {"HSE06": 1.35, "DD-r²SCAN": 1.48, "HISS": 1.47, "r²SCAN": 1.24}, "phonon_energy_meV": {"HSE06": 34, "DD-r²SCAN": 36, "HISS": 35, "r²SCAN": 33}, "Huang_Rhys_factor": {"HSE06": 33.0, "DD-r²SCAN": 35.0, "HISS": 35.0, "r²SCAN": 30.0}}, {"charge": -3, "net_spin_μB": 0, "structure_in_HSE06": "One O lies between the sites, with 1 B at 1.51 Å, 2 Si at 1.86 to 1.87 Å and 3 O at 2.24 to 2.42 Å. One B lies between the sites, with 4 O at 1.44 to 1.51 Å. One Ge lies 0.49 Å from a 4-fold site of Si, with 3 O at 1.88 to 1.90 Å. A 2-fold site of O is empty, 4.50 Å from the O, 3.02 Å from the B and 1.13 Å from the Ge. A 4-fold site of Si is empty, 2.93 Å from the O, 1.42 Å from the B and 2.60 Å from the Ge. The two empty sites are 1.61 Å apart.", "relaxation_energy_eV": {"HSE06": 1.49, "DD-r²SCAN": 1.59, "HISS": 1.6, "r²SCAN": 1.42}, "phonon_energy_meV": {"HSE06": 36, "DD-r²SCAN": 37, "HISS": 37, "r²SCAN": 35}, "Huang_Rhys_factor": {"HSE06": 35.0, "DD-r²SCAN": 36.0, "HISS": 37.0, "r²SCAN": 34.0}}], "electron_capture": {"reaction": "B_Si–Ge_Si(-2) + e⁻ → B_Si–Ge_Si(-3)", "centre": "repulsive", "energy_released_eV": {"HSE06": 2.59, "DD-r²SCAN": 3.43, "HISS": 2.93, "r²SCAN": 2.27}, "Marcus's_barrier_eV": {"HSE06": 0.24, "DD-r²SCAN": 0.59, "HISS": 0.32, "r²SCAN": 0.17}, "emitted_light_eV": {"HSE06": 1.09, "DD-r²SCAN": 1.84, "HISS": 1.33, "r²SCAN": 0.85}, "its_width_at_0_K_eV": {"HSE06": 0.68, "DD-r²SCAN": 0.71, "HISS": 0.71, "r²SCAN": 0.67}, "absorbed_light_that_frees_the_carrier_eV": {"HSE06": 3.94, "DD-r²SCAN": 4.91, "HISS": 4.41, "r²SCAN": 3.51}, "doubts_on_the_cross_section": "A point charge overstates the repulsion of so heavy or weakly screened a carrier.", "direct_multiphonon_cross_section_at_300_K_cm²": {"HSE06": 5.2e-24, "DD-r²SCAN": "under 1e-24", "HISS": 1e-24, "r²SCAN": 2.3e-23}, "in_HSE06": {"coupling_eV_per_u½Å": 0.052, "coupling_taken_at": "B_Si–Ge_Si(-3)", "Sommerfeld_factor_at_300_K": 1.3e-08, "coefficient_at_300_K_cm³_per_s": 8.6e-17, "cross_section_cm²": {"150 K": "under 1e-24", "450 K": 1.4e-22}, "its_activation_energy_near_300_K_eV": 0.22}}, "hole_capture": {"reaction": "B_Si–Ge_Si(-3) + h⁺ → B_Si–Ge_Si(-2)", "centre": "attractive", "energy_released_eV": {"HSE06": 5.23, "DD-r²SCAN": 7.15, "HISS": 6.04, "r²SCAN": 4.33}, "barrier_rests_on_an_extended_curve_in": "HSE06, DD-r²SCAN, HISS and r²SCAN", "barrier_on_the_curves_eV": {"HSE06": "over 2.5", "DD-r²SCAN": "over 2.5", "HISS": "over 2.5", "r²SCAN": "over 2.5"}, "Marcus's_barrier_eV": {"HSE06": "over 2.5", "DD-r²SCAN": "over 2.5", "HISS": "over 2.5", "r²SCAN": 1.7}, "emitted_light_eV": {"HSE06": 3.88, "DD-r²SCAN": 5.67, "HISS": 4.57, "r²SCAN": 3.1}, "its_width_at_0_K_eV": {"HSE06": 0.63, "DD-r²SCAN": 0.66, "HISS": 0.66, "r²SCAN": 0.59}, "absorbed_light_that_frees_the_carrier_eV": {"HSE06": 6.73, "DD-r²SCAN": 8.74, "HISS": 7.64, "r²SCAN": 5.76}, "doubts_on_the_cross_section": "In HSE06 the capture releases over three times its relaxation energy, where one vibration gives far too little, and other routes usually take over. An attractive centre often captures much faster through its hydrogen-like states.", "direct_multiphonon_cross_section_at_300_K_cm²": {"HSE06": "under 1e-24", "DD-r²SCAN": "under 1e-24", "HISS": "under 1e-24", "r²SCAN": "under 1e-24"}, "in_HSE06": {"coupling_eV_per_u½Å": 0.018, "coupling_taken_at": "B_Si–Ge_Si(-2)", "Sommerfeld_factor_at_300_K": 190.0}}, "agreement_between_methods": {"the_level_lies": {"in the gap's upper half": "HSE06, DD-r²SCAN, HISS and r²SCAN"}, "the_lower_barrier_on_the_curves_is": {"the electron's": "HSE06, DD-r²SCAN, HISS and r²SCAN"}, "the_electron's_capture_is": {"inverted": "HSE06, DD-r²SCAN, HISS and r²SCAN"}, "the_hole's_capture_is": {"inverted": "HSE06, DD-r²SCAN, HISS and r²SCAN"}, "range_of_λ_among_the_hybrids_as_percent_of_its_mean": 7}, "atoms_in_HSE06": {"orbital_that_takes_the_carrier": "By Löwdin's projections at x = 0.5 and one k-point, which can make like atoms differ, it has 62% on Ge1 (mostly s), 11% on O6 (mostly p), 9% on O7 (mostly p) and 8% on O5 (mostly p), and 0% on the half of the atoms that is furthest from the defect.", "bonds_and_near_distances_that_change_most_Å_from_-2_to_-3": ["O6–Ge1 1.762 → 1.902", "O7–Ge1 1.767 → 1.894", "O5–Ge1 1.753 → 1.877", "O7–Si5 1.612 → 1.572", "Si3–O5 1.609 → 1.571", "O6–Si4 1.608 → 1.572"], "columns": "atom | place at x = 0, in Å from the defect's middle | move to x = 1, in Å | moments at x = 0 and 1, in μB | Bader charges likewise", "nearest_atoms": ["O1 | 0.62 -2.28 1.66 | 0.03 -0.03 0.01 | 0.00 0.00 | -1.65 -1.65", "B1 | 0.47 -1.12 0.72 | 0.00 -0.02 0.01 | 0.00 0.00 | 2.45 2.45", "Ge1 | -1.10 1.91 -1.69 | 0.18 -0.07 0.19 | 0.61 0.00 | 1.97 1.42", "O2 | -0.71 -0.34 1.09 | 0.01 -0.05 0.06 | 0.01 0.00 | -1.65 -1.66", "O3 | 1.64 -0.25 0.82 | 0.00 -0.02 0.00 | 0.00 0.00 | -1.65 -1.65", "O4 | 0.30 -1.48 -0.69 | -0.02 -0.03 0.02 | 0.01 0.00 | -1.65 -1.65", "O5 | -2.25 0.80 -2.40 | 0.02 0.03 0.03 | 0.09 0.00 | -1.48 -1.55", "O6 | -2.16 3.18 -1.08 | 0.00 0.06 -0.09 | 0.11 0.00 | -1.48 -1.56", "O7 | -0.25 2.59 -3.09 | -0.04 -0.01 -0.04 | 0.09 0.00 | -1.49 -1.56", "Si1 | 1.28 -2.26 3.41 | 0.01 -0.01 0.00 | 0.00 0.00 | 3.33 3.33", "Si2 | 0.27 -4.12 1.77 | 0.00 -0.01 0.01 | 0.00 0.00 | 3.34 3.34", "Si3 | -2.26 -0.26 -3.61 | 0.00 0.07 0.04 | 0.01 0.00 | 3.34 3.33", "Si4 | -2.16 4.35 0.03 | -0.01 -0.01 -0.07 | 0.01 0.00 | 3.34 3.33", "Si5 | 0.21 4.03 -3.65 | -0.04 -0.04 0.01 | 0.01 0.00 | 3.34 3.33"]}, "curves_in_HSE06": {"columns": "x | Q in u½Å | the cell's energy in eV above its own minimum, of B_Si–Ge_Si(-2) | of B_Si–Ge_Si(-3). Brackets mark a point that the curve leaves out, as one charge's electrons are changing their state there or before it, and a dash one that wasn't obtained.", "points": ["-1.72 | -4.72 | 2.552 | (6.696)", "-1.22 | -3.33 | 1.371 | 5.029", "-0.77 | -2.12 | 0.585 | 3.461", "-0.37 | -1.00 | 0.136 | 2.135", "0.00 | 0.00 | 0.000 | 1.162", "0.25 | 0.69 | 0.065 | 0.655", "0.50 | 1.37 | 0.261 | 0.290", "0.75 | 2.06 | 0.583 | 0.072", "1.00 | 2.74 | 1.022 | 0.000", "1.35 | 3.69 | 1.800 | 0.134", "1.74 | 4.77 | (2.812) | 0.585", "2.16 | 5.92 | (3.913) | 1.377", "2.63 | 7.21 | – | 2.568"]}, "host_crystal": {"primitive_cell_Å": ["4.9192 0.0000 0.0000", "-2.4596 4.2602 0.0000", "0.0000 0.0000 5.4160"], "supercell_matrix": [[-2, 1, 0], [-2, -3, 0], [2, 1, 2]], "nearest_image_Å": 13, "means_over_directions_in_r²SCAN": {"optical_permittivity": 2.4, "static_permittivity": 4.5, "mean_longitudinal_optical_phonon_meV": 124}, "masses_of_one_band_and_valley_in_HSE06": {"electron": {"density_of_states": 0.49, "harmonic_mean": 0.49}, "hole": {"density_of_states": 4.2, "harmonic_mean": 3.0}}}, "notes_on_the_results": {"notes_with_values_in_HSE06_unless_they_name_another_method": ["This B_Si–Ge_Si(-2) lies 0.83 eV above the lowest that was found at that charge, and so is metastable. The level between the two charges' lowest states is at 6.06 eV from the valence band's edge.", "In B_Si–Ge_Si(-2), B has left its site.", "B_Si–Ge_Si(-2) is never the lowest charge (a negative U), by at least 1.06 eV: -1 and -3 are equal at 7.12 eV from the valence band's edge.", "In B_Si–Ge_Si(-3), B has left its site.", "In the search for starts this pair at -2 lay above its separated parts at every Fermi level, so there it isn't bound, and would last only while they can't move.", "In HSE06, DD-r²SCAN, HISS and r²SCAN the charge correction of B_Si–Ge_Si(-3) is large or fits poorly, so the level is less sure.", "A level that involves a strongly relaxed state can depend on the cell. "]}, "run_times": ["HSE06 relaxation and search for lower electronic states in our DFT code, 4 runs (144 atoms): 20 to 23 s each on one H100.", "HSE06 in our DFT code: both charges' relaxations, the points of both curves, and the searches for lower electronic states (144 atoms): 131 s on one H100.", "HSE06 relaxation of the perfect supercell, and band edges in the primitive cell, in our DFT code (144 atoms): 15 s on one H200.", "HSE06 electron–phonon couplings with the band edges in our DFT code (144 atoms): 125 s on one H100.", "DD-r²SCAN in our DFT code: both charges' relaxations, the points of both curves, and the searches for lower electronic states (144 atoms): 257 s on one H100.", "DD-r²SCAN relaxation of the perfect supercell, and band edges in the primitive cell, in our DFT code (144 atoms): 14 s on one H200.", "HISS in our DFT code: both charges' relaxations, the points of both curves, and the searches for lower electronic states (144 atoms): 259 s on one H100.", "HISS relaxation of the perfect supercell, and band edges in the primitive cell, in our DFT code (144 atoms): 24 s on one H200.", "r²SCAN in our DFT code: both charges' relaxations, the points of both curves, and the searches for lower electronic states (144 atoms): 466 s on 32 vCPUs (Intel Xeon 6975P-C).", "r²SCAN relaxation of the perfect supercell, and band edges in the primitive cell, in our DFT code (144 atoms): 10 s on 32 vCPUs (AMD EPYC)."]}